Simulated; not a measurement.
{"formula": "Zr2Co2In", "space_group": "Cmmm", "property": "magnetocrystalline anisotropy and orbital moments", "method": {"name": "r²SCAN with spin–orbit coupling, in the projected form, by second variation, summed by tetrahedra", "program": "dft", "known_error": "On 20 ferromagnetic metals in our tests, given their measured structures and orders, it had the measured easy direction for 16 and the anisotropy constant within a factor of two for 10, but another order can reverse its sign. r²SCAN has no unique form for spins that can tilt. On 60 random magnets with small cells, in the DFT code but with smearing, older PAW data and coarser k-meshes, the spin–orbit part in its multicollinear form, which we trust less, differed from the projected form's by a median of 21%, and had the other sign for 6. In the projected form, second variation came within 10% of self-consistent runs for 56 of the 58 of those that had both."}, "notes": ["The anisotropy is for 0 K, and includes the dipolar energy. We haven't tested the orbital moments against measurements.", "The remaining notes are on the crystal's structure and ground state.", "r²SCAN puts the magnetic metals Cr, Fe and Co too low in energy beside many of their compounds, so one that has been made can seem unstable, most of all where that element is among its competing phases.", "A non-collinear magnetic order, of which none was calculated, may be lower.", "r²SCAN can give a metal moments that are too large, or that the real one lacks, and can choose the wrong order."], "caution": "The crystal's structure or ground state is in some doubt; see the notes after the results.", "values": {"anisotropy_constant_MJ_per_m3": 0.48, "anisotropy_energy_meV_per_magnetic_atom": 0.13, "easy_axis": "[1 0.19 0]", "hard_axis": "c", "direction_is_clear_of_the_k_point_error": true, "orbital_moments_μB": {"spins along [1 0.19 0]": {"Zr": 0.001, "Co": 0.061}, "spins along [1 −0.43 0]": {"Zr": -0.003, "Co": 0.053}}}, "structure": {"cell": {"a": 3.892, "b": 13.665, "c": 3.332}, "sites": [["Zr", "4i", 0, 0.1412, 0], ["Co", "4j", 0, 0.3017, 0.5], ["In", "2c", 0.5, 0, 0.5]], "relaxed_in": "r²SCAN", "starting_structure": "a calculated one from the Alexandria database"}, "ground_state": {"method": "r²SCAN", "program": "dft", "energy_above_hull_meV_per_atom": 27, "magnetic_order": "antiferromagnetic"}, "notes_on_the_results": {"notes": ["In the calculated order, spins are opposed in half of the Co–Co pairs at 2.41 Å and in none at 3.33 Å. The real crystal's pattern can be another.", "Spin–orbit coupling is added to the collinear state by second variation. In r²SCAN the spin moments within atomic spheres are Co ±1.21 μB.", "The easiest direction is [1 0.19 0]. Spins along [1 −0.43 0] cost 0.133 meV per magnetic atom more, and along c, the hardest, 0.164. The barrier between the first two is K = 0.48 MJ/m³, to within about 0.01 from the k-points and how they are summed. The order has less symmetry than the crystal, and this is for the domain whose spins are reversed by the shortest step along [1 −1 0] and kept by that along [110].", "In meV per magnetic atom, the energy along [1 −0.43 0] less that along [1 0.19 0] is made of +0.146 from spin–orbit coupling in second variation with smearing, +0.001 from removing the smearing and −0.014 from the dipolar fields between the atoms (without a sample's shape). Half the change in each element's spin–orbit energy is Zr +0.063, Co +0.075, In +0.005. That splits what two elements cause together equally between them, and would add up to the first part if second order were exact.", "Orbital moments are means over a site's atoms, projected on orthogonalised (Löwdin) atomic orbitals, in second variation, and positive where parallel to the atom's spin.", "The dipolar part is summed over the spin density of the run without spin–orbit coupling. It leaves out each atom's field on itself, taking an atom to be all the points that lie nearest to it.", "In its projected form, r²SCAN sees the spin density only along the direction that is being tested, so a tilt of the spins away from that direction has no exchange field.", "The finest k-mesh has 2,016 points. The directions' energies are summed on it by tetrahedra, which have no smearing but converge more slowly with the k-mesh. The density, the spin and orbital moments and the elements' shares have a Gaussian smearing of 0.1 eV. The PAW data and the cutoff, of 561 eV, are the defaults of the DFT code.", "The remaining notes are on the crystal's structure and ground state.", "Another structure of this formula, one from the Materials Project in space group P4/mbm, lies 26 meV per atom below the crystal.", "In its magnetic order, a distortion strains the crystal by up to 0.5% and shifts atoms by up to 0.03 Å, which is averaged out in the structure that is given."]}, "run_times": {"this_property": ["r²SCAN single point (10 atoms, 252 k-points, spin-polarised): 18 s on 8 vCPUs (Intel Xeon).", "NumPy and SciPy, dipolar sum over the spin density: 3 s on 8 vCPUs (Intel Xeon).", "r²SCAN single point with force-theorem magnetic anisotropy, continued from the converged state (10 atoms, 252 k-points, 2,016-point k-mesh for the non-self-consistent bands, spin-polarised): 3.5 min on 8 vCPUs (Intel Xeon).", "Together these used 31 vCPU-minutes."]}}